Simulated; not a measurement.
{"material": "amorphous Al₂SiO₅", "defect": "Hf in place of Al", "method": "These results are calculated by density functional theory, in the hybrid HSE06 unless a key names another functional. The film is modelled by 6 periodic cells, with no surface, which were chosen from 8 for a low energy, a wide gap and few dangling bonds. First the learned potential PET-MAD-S 1.6 quenched them from the melt at about 70 K/ps, with springs to keep hot anions from pairing. r²SCAN then aged each by keeping whichever of over 100 local disturbances lowered it, and r²SCAN+rVV10 relaxed it to zero stress. Plain r²SCAN then relaxed its atoms once more. Each site is a random Al atom of a cell. The film only relaxes about the defect, and isn't melted or annealed with it, so an impurity that was there during growth may be bonded otherwise. Our plane-wave PAW DFT code relaxed each charge at fixed volume and spin, first in r²SCAN (500 eV) from distorted starts and from the neighbouring charges' structures, and then in HSE06 (450 eV) from the best of those, at the k-point (¼, ¼, ¼), with Γ too for the band edges. Spin–orbit coupling and zero-point motion are left out. Charged cells have Kumagai and Oba's correction, and vertical levels that of Gake et al., both in our own code, with the film's dielectric constants from perturbation theory in r²SCAN, at Γ in one to three of its cells.", "known_error": "In our tests, mostly on vacancies, H and main-group guests in oxides and nitrides, a site's thermodynamic level in HSE06 moved by 0.05 eV in VASP at the same structures (root mean square), by 0.2 in a cell four times as large, and by 0.2 with 60% more starts, which moved a mean of six sites by 0.1. Most hardly moved, and a few by 1 eV or more. Those starts moved HSE06's vertical levels by 0.4 eV, and formation energies in both HSE06 and r²SCAN by 0.2, apart from two sites in Si₃N₄. Where we compared them, HSE06's gaps of such cells lay from about 1.5 eV under measured ones (SiO₂ and AlN) to about 1 over (Nb₂O₅), so whether a level near an edge is in a real film's gap isn't settled.", "check_against_measurements": "In HSE06, eleven vertical levels in amorphous oxides were 0.9 eV from measured absorption, photoemission and detrapping energies (root mean square), which misses our bar of 0.6, though an absorption also has the attraction that these leave out. The error in a change was 1.2 eV, against 2.1 for predicting none. HSE06's thermodynamic levels in two silicate glasses failed against redox potentials in melts: under 80% of pairs were in order, and changes were worse than predicting none. A melt compensates each charge and these cells don't, and the errors follow the defect's charge, by about 1 eV for each unit.", "warnings": ["Some of these results are doubtful; see the notes after them."], "definitions": "A level is the Fermi level at which two relaxed charges are equal in energy, whatever barrier lies between them. A vertical level keeps the atoms of its first charge, and has no attraction between electron and hole. Each method's edges are its own highest filled and lowest empty levels of the same cell with nothing added. They can be tail states, and they and the film's own traps can lie on the miscoordinated atoms that a fast quench leaves. U is the level at which a charge gains an electron less that at which it loses one. It is given only at sites where every carrier is on or beside the defect, and the spin on the Hf changes in both steps with no bond between anions made or broken, so its mean needn't be the difference of the mean levels. A carrier counts as spread if under about half of it lies in a sphere of 15 atoms' volume. So small a cell can't hold a shallow, hydrogen-like state. A state with no unpaired electron is spin-restricted. Each method has its own state of each charge, which is the lowest that it found, except that one with a spread carrier has to be 0.7 eV lower to count, and one with a carrier trapped elsewhere 0.5 eV. Charges that weren't tried can be lower, as the film itself can trap further carriers. A bond is any contact within 0.45 Å of the covalent radii's sum that no third atom bridges at over 80°. Formation energies have the Fermi level at the method's own valence edge, and exchange atoms with hcp Hf and fcc Al. They leave out what the glass itself gained, where undoing the defect shows a gain. If the Hf held all the change, its formal valence would be the charge plus 3. An atom's spin or share is that in its Voronoi cell.", "charges_tried": ["+1", "0", "−1"], "site": "2 of 6", "place_angstrom": [9.54, 1.32, 1.43], "bonds_of_the_Al_that_was_there_in_r2scan": "O at 1.68, O at 1.77, O at 1.81, O at 1.82 Å", "the_host_cells_atoms_by_number_of_bonds_in_r2scan": {"Al": {"4": 16, "5": 11, "6": 1}, "O": {"2": 30, "3": 38, "4": 2}, "Si": {"4": 13, "5": 1}}, "structure_before_relaxing_made_from_the_r2scan_host": {"lattice_angstrom": [[11.079, -0.088, 0.298], [-0.092, 10.997, 0.283], [0.301, 0.283, 11.0]], "positions_angstrom": {"Al1": [8.32, 9.48, 2.45], "Al2": [10.05, 2.22, 4.57], "Al3": [3.9, 4.94, 5.6], "Al4": [10.62, 6.99, 7.63], "Al5": [1.14, 9.15, 8.44], "Al6": [11.02, 3.93, 8.86], "Al7": [6.73, 7.76, 1.26], "Al8": [3.5, 9.99, 9.4], "Al9": [7.45, 3.25, 11.13], "Al10": [9.58, 10.1, 8.43], "Al11": [2.56, 9.08, 6.22], "Al12": [9.04, 7.84, 9.87], "Al13": [9.25, 2.22, 7.67], "Al14": [9.83, 6.77, 1.88], "Al15": [8.51, 3.86, 2.86], "Al16": [9.08, 5.54, 4.96], "Al17": [2.67, 10.23, 3.21], "Al18": [0.98, 4.23, 3.86], "Al19": [1.66, 1.98, 1.41], "Al20": [7.14, 1.62, 5.82], "Al21": [6.53, 9.28, 9.59], "Al22": [8.64, 0.31, 10.36], "Al23": [6.57, 4.61, 5.22], "Al24": [4.54, 7.04, 9.1], "Al25": [0.09, 7.11, 4.33], "Al26": [6.05, 2.32, 2.96], "Al27": [8.04, 5.15, 8.1], "O28": [1.95, 9.27, 10.18], "O29": [0.46, 5.68, 8.0], "O30": [9.19, 2.15, 3.0], "O31": [6.58, 2.79, 4.61], "O32": [3.12, 4.11, 4.31], "O33": [7.68, 5.02, 3.88], "O34": [10.85, 0.31, 4.79], "O35": [7.87, 5.13, 6.3], "O36": [8.77, 2.04, 11.02], "O37": [8.8, 9.84, 4.04], "O38": [9.01, 0.75, 8.56], "O39": [4.33, 9.93, 3.52], "O40": [2.69, 5.3, 6.7], "O41": [7.09, 3.27, 1.89], "O42": [9.29, 3.86, 8.23], "O43": [2.78, 7.23, 0.8], "O44": [4.39, 2.6, 2.6], "O45": [6.68, 2.18, 7.42], "O46": [2.12, 1.47, 8.75], "O47": [9.19, 9.67, 6.52], "O48": [2.08, 0.93, 2.95], "O49": [10.76, 4.17, 10.54], "O50": [5.41, 6.93, 7.6], "O51": [6.47, 0.67, 2.85], "O52": [2.1, 10.29, 4.94], "O53": [2.97, 2.56, 10.99], "O54": [4.42, 0.45, 9.49], "O55": [5.19, 3.97, 6.36], "O56": [4.92, 6.14, 10.51], "O57": [1.19, 8.13, 6.9], "O58": [0.13, 1.49, 0.96], "O59": [1.9, 1.23, 6.1], "O60": [2.02, 9.55, 1.78], "O61": [4.74, 0.02, 0.97], "O62": [0.26, 10.78, 8.01], "O63": [2.81, 6.72, 8.91], "O64": [0.75, 2.51, 4.41], "O65": [9.88, 6.75, 10.98], "O66": [11.14, 8.75, 4.73], "O67": [10.19, 6.49, 6.04], "O68": [4.82, 8.81, 9.49], "O69": [8.16, 4.76, 10.61], "O70": [8.91, 10.67, 1.36], "O71": [9.78, 6.63, 3.64], "O72": [10.52, 8.4, 8.78], "O73": [4.28, 3.05, 8.61], "O74": [5.27, 7.12, 1.75], "O75": [6.09, 2.35, 10.58], "O76": [10.08, 4.07, 4.4], "O77": [3.99, 8.23, 5.79], "O78": [9.46, 4.86, 1.74], "O79": [6.57, 9.38, 2.09], "O80": [3.86, 5.07, 1.9], "O81": [1.8, 3.55, 2.3], "O82": [0.22, 7.73, 1.23], "O83": [6.73, 8.28, 5.76], "O84": [7.4, 9.39, 8.09], "O85": [1.94, 4.03, 8.9], "O86": [8.38, 7.82, 1.85], "O87": [5.28, 6.05, 5.12], "O88": [7.28, 7.98, 10.51], "O89": [6.83, 10.92, 5.97], "O90": [6.76, 10.86, 10.44], "O91": [8.91, 6.65, 8.48], "O92": [9.09, 9.67, 10.1], "O93": [6.51, 4.49, 8.61], "O94": [1.26, 5.91, 4.01], "O95": [2.74, 9.84, 7.84], "O96": [8.93, 1.95, 5.95], "O97": [11.11, 2.34, 7.89], "Si98": [5.34, 7.43, 6.08], "Si99": [1.15, 1.21, 7.51], "Si100": [1.43, 0.9, 4.54], "Si101": [9.64, 5.13, 11.1], "Si102": [5.55, 0.85, 10.54], "Si103": [7.43, 9.55, 6.48], "Si104": [10.03, 9.82, 5.03], "Si105": [1.62, 8.35, 0.8], "Si106": [2.1, 5.53, 8.14], "Si107": [5.66, 3.39, 7.85], "Si108": [2.92, 2.74, 9.41], "Si109": [3.39, 3.83, 2.73], "Si110": [5.46, 10.49, 2.56], "Si111": [4.12, 6.33, 0.95], "Hf112": [9.54, 1.32, 1.43]}}, "gap_in_hse06_ev": 5.74, "gap_in_r2scan_ev": 4.62, "levels": [{"charges": "+1/0", "above_valence_edge_in_hse06_ev": 5.02, "below_conduction_edge_in_hse06_ev": 0.73, "above_valence_edge_in_r2scan_ev": 4.1}, {"charges": "0/−1", "above_valence_edge_in_hse06_ev": 3.93, "below_conduction_edge_in_hse06_ev": 1.82, "above_valence_edge_in_r2scan_ev": 3.11, "notes_on_hse06": ["Here a carrier lies mainly on the film's atoms beyond the defect's first neighbours at charge −1, in a trap that the film has anyway or that the defect made."]}, {"charges": "+1/−1", "above_valence_edge_in_hse06_ev": 4.47, "below_conduction_edge_in_hse06_ev": 1.27, "above_valence_edge_in_r2scan_ev": 3.6, "notes_on_hse06": ["Here a carrier lies mainly on the film's atoms beyond the defect's first neighbours at charge −1, in a trap that the film has anyway or that the defect made."]}], "vertical_levels": [{"from_charge": "0", "to_charge": "+1", "above_valence_edge_in_hse06_ev": 3.3, "below_conduction_edge_in_hse06_ev": 2.44}], "states_in_hse06": [{"charge": "+1", "unpaired_electrons": 0, "lowest_of_the_charges_tried_at_fermi_levels": "below 4.47 eV", "formation_energy_in_r2scan_ev": -2.87, "correction_included_in_hse06_ev": 0.47, "bonds_of_the_added_Hf": "O at 1.86, O at 2.07, O at 2.07, O at 2.11, O at 2.29, O at 2.47 Å", "unpaired_electrons_tried_in_either_method": [0], "starts": {"HSE06": 1, "r²SCAN": 9}, "largest_force_ev_per_angstrom": 0.022, "relaxed_positions_of_atoms_that_moved_over_0.15_angstrom": {"Al1": [8.33, 9.84, 2.36], "Al7": [6.9, 7.87, 1.3], "Al9": [7.2, 3.39, 10.71], "Al14": [9.99, 7.1, 1.87], "Al15": [8.11, 3.74, 2.89], "Al18": [1.0, 4.27, 4.0], "Al19": [1.84, 2.03, 1.51], "Al22": [8.55, 0.41, 10.2], "Al26": [5.85, 2.29, 2.82], "O30": [9.1, 2.21, 3.16], "O31": [6.58, 2.85, 4.44], "O36": [8.57, 2.22, 10.5], "O37": [8.84, 10.04, 3.96], "O38": [8.97, 0.7, 8.42], "O39": [4.22, 9.69, 3.4], "O41": [6.95, 3.1, 1.69], "O43": [3.16, 7.62, 0.82], "O44": [4.25, 2.76, 2.44], "O45": [6.49, 2.03, 7.27], "O49": [10.61, 4.03, 10.56], "O51": [6.18, 0.63, 2.99], "O58": [0.26, 1.57, 1.0], "O60": [1.89, 9.72, 1.73], "O65": [9.83, 6.69, 11.21], "O66": [11.1, 8.76, 4.56], "O67": [10.11, 6.61, 6.0], "O69": [8.07, 4.92, 10.55], "O70": [8.77, 11.08, 1.24], "O71": [9.88, 6.51, 3.5], "O74": [5.59, 6.96, 1.8], "O75": [5.87, 2.32, 10.56], "O76": [10.23, 4.12, 4.67], "O78": [9.31, 4.24, 1.68], "O80": [3.69, 5.33, 1.97], "O82": [0.47, 7.65, 1.1], "O86": [8.6, 8.17, 1.8], "O93": [6.62, 4.17, 8.72], "O94": [1.32, 5.96, 4.15], "Si105": [1.78, 8.47, 0.74], "Si109": [3.32, 4.02, 2.73], "Si111": [4.3, 6.46, 1.01], "Hf112": [9.57, 2.02, 1.16]}}, {"charge": "0", "unpaired_electrons": 1, "carriers": "on or beside the defect", "formation_energy_in_r2scan_ev": 1.22, "bonds_of_the_added_Hf": "O at 1.89, O at 2.04, O at 2.12, O at 2.13, O at 2.84, O at 2.85 Å", "atoms_with_most_spin": [{"atom": "Hf112", "spin": 0.57}], "unpaired_electrons_tried_in_either_method": [1], "starts": {"HSE06": 2, "r²SCAN": 10}, "largest_force_ev_per_angstrom": 0.052, "relaxed_positions_of_atoms_that_moved_over_0.15_angstrom": {"Al1": [8.41, 9.56, 2.24], "Al2": [10.04, 2.48, 4.68], "Al9": [7.25, 3.37, 10.71], "Al10": [9.64, 10.08, 8.23], "Al15": [8.28, 4.05, 2.71], "Al18": [1.08, 4.28, 4.02], "Al22": [8.45, 0.34, 10.04], "Al26": [6.02, 2.39, 2.82], "O30": [9.05, 2.52, 3.22], "O36": [8.47, 2.04, 10.62], "O37": [8.91, 9.82, 3.85], "O38": [9.06, 0.72, 8.36], "O39": [4.47, 10.15, 3.61], "O41": [7.03, 3.32, 1.67], "O45": [6.43, 1.96, 7.28], "O51": [6.63, 0.79, 2.54], "O53": [2.82, 2.55, 11.02], "O54": [4.25, 0.45, 9.54], "O58": [-0.01, 1.53, 1.15], "O60": [2.16, 9.46, 1.85], "O69": [8.17, 4.89, 10.47], "O70": [8.84, 10.56, 0.87], "O75": [5.84, 2.35, 10.65], "O76": [10.32, 4.23, 4.77], "O78": [9.37, 4.98, 1.7], "O83": [6.68, 8.25, 5.6], "O84": [6.78, 9.56, 7.8], "O89": [6.92, 10.97, 5.58], "O90": [6.62, 10.89, 10.32], "O92": [8.61, 9.58, 9.59], "O93": [6.66, 4.09, 8.75], "Si103": [7.26, 9.6, 6.31], "Si107": [5.62, 3.23, 7.85], "Hf112": [9.18, 1.47, 1.47]}}, {"charge": "−1", "unpaired_electrons": 0, "carriers": "some trapped elsewhere in the film", "lowest_of_the_charges_tried_at_fermi_levels": "above 4.47 eV", "formation_energy_in_r2scan_ev": 4.33, "correction_included_in_hse06_ev": 0.14, "bonds_of_the_added_Hf": "O at 1.89, O at 1.91, O at 2.10, O at 2.15, O at 2.29, O at 2.71 Å", "shortest_new_or_shortened_unbridged_contacts_between_the_films_cations": ["Al7–Al15 at 2.68 Å"], "trapped_pairs": [{"what": "a pair of electrons", "mainly_on": [{"atom": "Al15", "share": 0.36, "from_the_added_atom_angstrom": 3.6, "bonds": "O at 1.77, O at 1.84, O at 1.89, Al at 2.68 Å"}, {"atom": "Al7", "share": 0.25, "from_the_added_atom_angstrom": 6.0, "bonds": "O at 1.75, O at 1.87, O at 1.89, O at 2.04, Al at 2.68 Å"}]}], "other_minima": [{"uncorrected_energy_over_this_in_hse06_ev": 1.54, "unpaired_electrons": 0, "carriers": "on or beside the defect"}], "unpaired_electrons_tried_in_either_method": [0, 2], "starts": {"HSE06": 2, "r²SCAN": 22}, "largest_force_ev_per_angstrom": 0.024, "relaxed_positions_of_atoms_that_moved_over_0.15_angstrom": {"Al1": [8.33, 9.82, 2.34], "Al2": [10.02, 2.37, 4.63], "Al7": [6.87, 7.54, 1.4], "Al9": [7.12, 3.47, 10.67], "Al14": [9.86, 7.11, 1.84], "Al15": [7.51, 5.07, 2.2], "Al18": [1.05, 4.26, 4.0], "Al19": [1.75, 2.07, 1.51], "Al22": [8.54, 0.45, 10.25], "Al26": [6.05, 2.45, 2.84], "Al27": [8.07, 5.12, 8.25], "O30": [9.11, 1.98, 3.25], "O34": [10.9, 0.25, 4.93], "O36": [8.46, 2.26, 10.61], "O39": [4.42, 10.07, 3.65], "O41": [6.75, 3.5, 1.59], "O43": [2.66, 7.1, 0.74], "O45": [6.48, 1.99, 7.31], "O51": [6.49, 0.8, 2.7], "O58": [0.16, 1.75, 1.03], "O60": [2.23, 9.53, 1.77], "O65": [9.95, 6.7, 11.11], "O69": [8.15, 4.95, 10.34], "O70": [8.79, 11.08, 1.23], "O71": [9.81, 6.48, 3.47], "O74": [5.12, 7.55, 1.49], "O75": [5.82, 2.32, 10.58], "O76": [10.29, 4.13, 4.73], "O78": [9.15, 4.33, 1.62], "O79": [6.62, 9.38, 2.24], "O80": [4.02, 5.27, 2.1], "O81": [1.86, 3.68, 2.33], "O82": [0.26, 7.96, 1.22], "O86": [8.61, 8.25, 1.64], "O93": [6.6, 4.13, 8.78], "Si107": [5.61, 3.22, 7.86], "Si109": [3.43, 3.97, 2.78], "Hf112": [9.4, 2.07, 1.36]}}], "notes_on_the_results": {"warnings": ["HSE06 often shares a hole between two O in silica, as at five of our six sites of Al there, where spin resonance finds it on one."]}}